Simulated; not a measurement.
{"formula": "LiSmEuS3", "space_group": "C2/m", "property": "band gap", "method": {"name": "HSE06, without phonons or spin–orbit coupling", "program": "our DFT code", "known_error": "In our tests on three rock-salt chalcogenides of divalent europium, HSE06's gap was 1 to 1.5 eV narrower than the measured one, and we have no test on its other compounds."}, "notes": ["Whether the gap is direct is judged in the zone of the magnetic cell, which is twice as large as the crystal's primitive cell and folds its bands.", "With divalent europium this gap depends on the code: VASP's is usually about 0.3 eV narrower than our DFT code's.", "Real 4f levels can lie within the gap, and absorb light below it.", "HSE06 with spin–orbit coupling isn't set up here for magnets.", "The remaining notes are on the crystal's structure and ground state.", "Sm is calculated as trivalent, with its 4f electrons held in the core, so their moment and levels are left out. Its PAW file is pslibrary's, regenerated with an added f projector that was set by agreement with VASP.", "r²SCAN can make the volume of a compound of divalent Eu 5% too small.", "r²SCAN can choose the wrong magnetic order in a metal."], "caution": "The crystal's structure or ground state is in some doubt; see the notes after the results.", "values": {"band_gap_eV": 0.77, "gap_type": "indirect, but nearly direct", "least_direct_gap_eV": 0.79, "band_gap_with_spin_orbit_eV": null}, "structure": {"cell": {"a": 17.092, "b": 3.965, "c": 8.246, "beta": 104.23}, "sites": [["Li", "4i", -0.003, 0, 0.6978], ["Sm", "4i", 0.3334, 0, 0.4055], ["Eu", "4i", 0.3669, 0, 0.9335], ["S", "2a", 0, 0, 0], ["S", "2d", 0, 0.5, 0.5], ["S", "4i", 0.1653, 0, 0.3513], ["S", "4i", 0.1764, 0, 0.8306]], "relaxed_in": "r²SCAN", "starting_structure": "a calculated one from the Open Quantum Materials Database"}, "ground_state": {"method": "r²SCAN", "program": "our DFT code", "energy_above_hull_meV_per_atom": 0, "band_gap_eV": 0.0, "magnetic_order_without_the_4f_moments_of_Sm": "antiferromagnetic", "kind_of_order_is_decided_in_this_method": false}, "notes_on_the_results": {"notes": ["The structure was relaxed as a metal's, since r²SCAN leaves it no gap.", "The remaining notes are on the crystal's structure and ground state.", "The magnetic order is undecided, since the lowest states are too close to rank with confidence.", "r²SCAN puts europium's filled 4f states too high, which often closes a gap. In that functional the crystal's electrons nearly fill whole bands, so the real one may well be a semiconductor."]}, "run_times": {"this_property": ["Our DFT code, HSE06 single point with band energies, 2 runs (24 atoms, 40 k-points, bands at 5 k-points, spin-polarised): 17 min each on 32 vCPUs (Intel Xeon).", "Our DFT code, PBEsol+U single point (24 atoms, 12 k-points, spin-polarised): 50 s on 4 vCPUs (Intel Xeon).", "Our DFT code, HSE06 single point (24 atoms, 40 k-points, spin-polarised): 9.6 min on 32 vCPUs (Intel Xeon).", "Together these used 24 vCPU-hours."]}}